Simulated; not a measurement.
{"formula": "MoO3", "space_group": "Pnma", "property": "point defect", "of": {"defect": "Ta on Mo's site"}, "method": {"name": "DD-RSH-CAM supercell at one k-point, with the atoms relaxed from where r²SCAN+rVV10 left them after a search in PBEsol, and corrected for its size, with r²SCAN+rVV10's changes of energy in a larger supercell of 256 atoms", "program": "VASP 6.6.1, with our DFT code for the band gap and the permittivities, and pydefect 0.10.1 for the correction", "known_error": "Four deep acceptors' levels were 0.4 to 1.2 eV deeper than measured; those tests had no larger supercell and no relaxation in the hybrid."}, "notes": ["Charges from +3 to −1 were calculated, in a supercell of 128 atoms whose images lie 10.7 Å apart. There, at one mean-value k-point, away from Γ, VASP relaxed 23 defect structures with PBEsol, and then, with r²SCAN+rVV10, the best at each charge that the defect held. A relaxation stops, often at its first step in the second functional, once it is predicted to gain under 4 meV more in the first or 8 meV in the second, and that gain is counted. One that runs out of steps may have up to 50 meV left. The size correction (after Kumagai and Oba) uses a static permittivity of 7 to 29 by axis.", "The remaining notes are on the crystal's structure and ground state.", "A real form can lie above another if it is made at high pressure or temperature. DFT can also misrank two forms, as r²SCAN puts rutile above anatase, and hcp Co above bcc.", "The gap in r²SCAN+rVV10 is typically 20 to 30% too narrow, by our tests."], "caution": "Some of these results are doubtful; see the notes after them.", "values": {"stable_charges": null, "transition_levels": null}, "structure": {"cell": {"a": 13.767, "b": 3.677, "c": 3.906}, "sites": [["Mo", "4c", 0.105, 0.25, 0.0779], ["O", "4c", 0.0889, 0.25, 0.5206], ["O", "4c", 0.2256, 0.25, 0.0345], ["O", "4c", 0.4338, 0.25, 0.4999]], "relaxed_in": "r²SCAN+rVV10", "starting_structure": "a measured one from the Crystallography Open Database"}, "ground_state": {"method": "r²SCAN+rVV10", "program": "our DFT code", "energy_above_hull_meV_per_atom": 24, "magnetic_order": "none"}, "notes_on_the_results": {"notes": ["VASP then relaxed the perfect cell and five of the defect's structures in DD-RSH-CAM, on the same lattice but without dispersion forces. The perfect cell's atoms moved by up to 0.11 Å, which gained 3.12 eV, and the defect's structures were given the same moves beforehand. The valence-band top is the perfect cell's highest level, moved by r²SCAN's step from its k-point to the true top. The gap of 4.67 eV is DD-RSH-CAM's by our DFT code on r²SCAN's structure, plus the 0.50 eV by which relaxing widened it at the cell's k-point. DD-RSH-CAM's share of exact exchange falls from 100% at short range to 20% at long range, which is the inverse of the crystal's electronic permittivity, and is half way between at 0.3 Å. Where a band edge is made of d levels whose shell isn't full, DD-RSH-CAM's gap can be far too wide: by 1 to 3 eV in the monoxides from MnO to NiO (Liu et al., 2020, J. Phys.: Condens. Matter 32, 015502). In our tests it is 0.7 eV too wide in TiO₂, whose shell is empty, and in LiCoO₂, whose cobalt has no moment, it is 6.5 eV where HSE06 gives 4.2.", "With r²SCAN+rVV10, VASP also relaxed the states that are stable or nearly so in a larger supercell, of 256 atoms whose images lie 15.6 Å apart, and corrected them likewise. That changed their energies by −0.05 eV at +2, −0.04 eV at +1, −0.02 eV at 0 and −0.01 eV at −1. DD-RSH-CAM wasn't run in that cell, and its energies at those charges are given the same changes.", "Its levels in DD-RSH-CAM aren't settled, since not every run finished soundly.", "Counting from the valence-band top, the study from r²SCAN+rVV10's energies, in HSE06's gap of 3.3 eV, has (+2/0) at 1.16 eV; (0/−1) at 1.40 eV. That puts (+2/0) 2.11 eV and (0/−1) 1.87 eV below HSE06's conduction-band bottom.", "These further numbers aren't settled. By DD-RSH-CAM's own states, at +2, +1, 0 and −1, (+2/0) lies 2.10 eV above the valence-band top, and (0/−1) lies 1.97 eV below the conduction-band bottom.", "The remaining notes are on the crystal's structure and ground state.", "The crystal lies 24 meV per atom above another structure of this formula, in space group P2_1/c."]}, "run_times": {"this_property": ["Our DFT code, r²SCAN DFPT permittivity and Born charges with their ground state (16 atoms, 50 k-points, further k-points of its own for the field's response): 13 s on 16 vCPUs (AMD EPYC).", "Our DFT code, RPA@r²SCAN dielectric matrix at one q-point with its ground state (16 atoms, 4 k-points, 825 empty bands, 150 eV screening cutoff): 14 s on 16 vCPUs (AMD EPYC).", "Our DFT code, DD-RSH-CAM single point (16 atoms, 50 k-points): 38 s on 16 vCPUs (AMD EPYC).", "Our DFT code, DD-RSH-CAM's screened stand-in single point with band energies (16 atoms, 50 k-points, bands at 5 k-points): 81 s on 16 vCPUs (AMD EPYC).", "Our DFT code, r²SCAN single point, 2 runs (16 atoms): 12 s (50 k-points) and 14 s (196 k-points) on 4 vCPUs (Intel Xeon).", "Our DFT code, r²SCAN single point with band energies, 3 runs (16 atoms): from 7 s (50 k-points, bands at 8 k-points) to 12 s (120 k-points, bands at 4 k-points) on 4 vCPUs, summing to 29 s.", "Our DFT code, HSE06 single point with band energies (16 atoms, 50 k-points, bands at 5 k-points): 41 s on 16 vCPUs (AMD EPYC).", "Our DFT code, r²SCAN DFPT Γ-point phonons, permittivity and Born charges with their ground state (16 atoms, 50 k-points, further k-points of its own for the field's response): 2.6 min on 4 vCPUs (Intel Xeon Platinum 8488C).", "pydefect, finite-size charge corrections, 30 runs: 2 to 5 s each on 4 vCPUs, summing to 1.7 min.", "Its runs, timed or not, include those on the perfect crystal, and the semilocal search for the defect's structures."]}}